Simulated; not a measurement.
{"formula": "SrSiTeO6", "space_group": "P312", "property": "infrared spectrum", "method": {"name": "r²SCAN, from the harmonic vibrations at Γ and the Born charges", "program": "dft", "known_error": "In our tests of r²SCAN on 200 measured infrared and Raman lines of 41 crystals, half of the frequencies were within 1.6% and nine in ten within 7%, soft ones worst, but no intensity was compared with a measurement."}, "notes": ["By symmetry, the optical modes are 3A1, seen in Raman spectra alone; 5A2, seen in infrared spectra alone; and 8E, seen in both Raman and infrared spectra.", "Only a few kinds of bond are examined in naming a mode's motion, so it may also stretch others.", "The lines are at their harmonic, transverse frequencies. Stability away from Γ wasn't calculated. Intensities are areas, averaged over directions and for a mole of the formula as it's written. A relative one has the largest as 100, and is null where symmetry forbids the line. Brackets give the direction of the field that is absorbed. Only the main shares of the kinetic energy are given.", "The values leave out spin–orbit coupling.", "The remaining notes are on the crystal's structure and ground state.", "The gap in r²SCAN is typically 20 to 30% too narrow, by our tests."], "values": {"infrared_active_lines": 13, "strongest_line_cm-1": 569, "its_intensity_km_per_mol": 2952, "total_intensity_km_per_mol": 5966, "highest_polar_longitudinal_frequency_cm-1": 822, "lines": [{"frequency_cm-1": 128, "symmetry": "E (⊥ c)", "relative_intensity": 6, "raman_active": true, "kinetic_energy": "Sr 73%"}, {"frequency_cm-1": 164, "symmetry": "A2 (∥ c)", "relative_intensity": 6, "raman_active": false, "kinetic_energy": "Sr 65%, O 27%"}, {"frequency_cm-1": 232, "symmetry": "A2 (∥ c)", "relative_intensity": 0, "raman_active": false, "kinetic_energy": "Te 42%, Si 30%, O 24%"}, {"frequency_cm-1": 258, "symmetry": "E (⊥ c)", "relative_intensity": 2, "raman_active": true, "kinetic_energy": "O 99%"}, {"frequency_cm-1": 347, "symmetry": "A2 (∥ c)", "relative_intensity": 2, "raman_active": false, "kinetic_energy": "O 76%, Si 18%"}, {"frequency_cm-1": 350, "symmetry": "E (⊥ c)", "relative_intensity": 26, "raman_active": true, "kinetic_energy": "O 80%, Te 20%"}, {"frequency_cm-1": 357, "symmetry": "A1", "relative_intensity": null, "raman_active": true, "kinetic_energy": "O 100%"}, {"frequency_cm-1": 465, "symmetry": "E (⊥ c)", "relative_intensity": 15, "raman_active": true, "kinetic_energy": "O 85%"}, {"frequency_cm-1": 509, "symmetry": "E (⊥ c)", "relative_intensity": 1, "raman_active": true, "kinetic_energy": "O 48%, Si 40%"}, {"frequency_cm-1": 569, "symmetry": "E (⊥ c)", "relative_intensity": 100, "raman_active": true, "kinetic_energy": "O 62%, Si 37%", "motion": "stretches Si–O"}, {"frequency_cm-1": 634, "symmetry": "E (⊥ c)", "relative_intensity": 7, "raman_active": true, "kinetic_energy": "O 91%", "motion": "stretches Te–O"}, {"frequency_cm-1": 639, "symmetry": "A2 (∥ c)", "relative_intensity": 6, "raman_active": false, "kinetic_energy": "O 79%, Si 21%", "motion": "stretches Si–O"}, {"frequency_cm-1": 696, "symmetry": "A1", "relative_intensity": null, "raman_active": true, "kinetic_energy": "O 100%", "motion": "stretches Si–O"}, {"frequency_cm-1": 720, "symmetry": "A2 (∥ c)", "relative_intensity": 29, "raman_active": false, "kinetic_energy": "O 65%, Si 21%", "motion": "stretches Te–O"}, {"frequency_cm-1": 745, "symmetry": "A1", "relative_intensity": null, "raman_active": true, "kinetic_energy": "O 100%", "motion": "stretches Te–O"}, {"frequency_cm-1": 754, "symmetry": "E (⊥ c)", "relative_intensity": 2, "raman_active": true, "kinetic_energy": "O 96%", "motion": "stretches Te–O"}]}, "structure": {"cell": {"a": 4.952, "c": 5.44}, "sites": [["Sr", "1a", 0, 0, 0], ["Si", "1d", "1/3", "2/3", 0.5], ["Te", "1f", "2/3", "1/3", 0.5], ["O", "6l", 0.0187, 0.3912, 0.6915]], "relaxed_in": "r²SCAN", "starting_structure": "a calculated one, made by putting other elements into a structure from the Materials Project or the Crystallography Open Database and relaxing it with the learned potential PET-OMat"}, "ground_state": {"method": "r²SCAN", "program": "dft", "energy_above_hull_meV_per_atom": 9, "magnetic_order": "none"}, "notes_on_the_results": {"notes": ["The Born charges, as means over directions and each element's atoms, are 2.65 for Sr, 3.60 for Si, 4.54 for Te and −1.80 for O. A line's dipole needn't follow from the mean Born charges, since their principal values run from 2.25 to 4.27 for Si, from 3.49 to 5.07 for Te and from −2.31 to −1.18 for O."]}, "run_times": {"this_property": ["r²SCAN DFPT Γ-point phonons, permittivity and Born charges with their ground state (9 atoms, 81 k-points, further k-points of its own for the field's response): 55 s on 4 vCPUs (Intel Xeon Platinum 8488C)."]}}